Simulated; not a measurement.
{"formula": "Ac5Pd2O12", "space_group": "C2/m", "property": "band gap", "method": {"name": "HSE06, without phonons or spin–orbit coupling", "program": "dft", "known_error": "We have no test on such magnets, and in our tests on 44 magnetic insulators of 3d metals HSE06 missed the measured gap by 0.7 eV on average."}, "notes": ["The least direct gap is taken within one spin.", "HSE06's band edges were sought on its k-mesh, at points where the ground state's bands lie at or near their edges, and where its own levels pointed to a narrower gap. So a place that symmetry doesn't fix is usually taken from those bands, and is only rough.", "HSE06 with spin–orbit coupling isn't set up here for magnets.", "Spin–orbit coupling, which is left out, may change this gap.", "Coordinates of k are in the reciprocal axes of the conventional cell.", "The remaining notes are on the crystal's structure and ground state.", "Without a U, r²SCAN can turn an insulating oxide or halide with moments into a metal.", "r²SCAN can give a metal moments that are too large, or that the real one lacks, and can choose the wrong order."], "caution": "Some of these results are doubtful; see the notes after them.", "structure": {"cell": {"a": 13.334, "b": 6.23, "c": 7.981, "beta": 107.04}, "sites": [["Pd", "4g", 0, 0.2448, 0], ["Ac", "2c", 0, 0, 0.5], ["Ac", "4i", 0.3054, 0, 0.161], ["Ac", "4i", 0.3108, 0, 0.6459], ["O", "4i", -0.0002, 0, 0.1625], ["O", "4i", 0.4983, 0, 0.162], ["O", "8j", 0.1543, 0.2479, 0.5792], ["O", "8j", 0.1563, 0.2588, 0.077]], "relaxed_in": "r²SCAN", "starting_structure": "a calculated one from the Alexandria database"}, "values": {"band_gap_eV": 0.06, "gap_type": "indirect", "valence_top_at": "zone-boundary point k = (1, 0, −0.5)", "conduction_bottom_at": "zone-boundary point k = (0, 0, 0.5)", "least_direct_gap_eV": 0.25, "least_direct_gap_at": "near k = (0.51, 0, −0.13)", "band_gap_with_spin_orbit_eV": null, "sizes_of_the_largest_moments_within_atomic_spheres_μB": {"O": 0.14, "Pd": 0.12}}, "ground_state": {"method": "r²SCAN", "program": "dft", "energy_above_hull_meV_per_atom": 14, "band_gap_eV": 0.0, "band_gap_with_spin_orbit_eV": 0.0, "magnetic_order": "ferromagnetic"}, "notes_on_the_results": {"notes": ["Both edges belong to the minority spin.", "HSE06 can hold up moments and open a false gap in a compound of a 4d or 5d metal that is really a metal, as many ruthenates and molybdates are."]}, "run_times": {"this_property": ["HSE06 single point with band energies, 4 runs (19 atoms, 18 k-points, spin-polarised): from 43 s (bands at 11 k-points) to 81 s (bands at 10 k-points) on 32 vCPUs, summing to 4.0 min.", "PBEsol+U single point (19 atoms, 15 k-points, spin-polarised): 19 s on 4 vCPUs (Intel Xeon 6975P-C).", "HSE06 single point (19 atoms, 18 k-points, spin-polarised): 62 s on 16 vCPUs (AMD EPYC 9R45).", "Together these used 2.5 vCPU-hours."]}}